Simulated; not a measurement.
{"formula": "SrZn2In3", "space_group": "C2/m", "property": "orbital make-up of the electronic states", "method": {"name": "r²SCAN, with Löwdin's projections of the states", "program": "our DFT code", "known_error": "In our tests on 61 crystals, our DFT code and VASP agreed within 0.05 eV on a centre and 1 point on a share nine times in ten, but another choice of orbitals often changes a share by 10 to 60% of itself, and typically moves a centre by 0.1 eV, or by 0.3 for an early metal's d and 0.7 for a metal's p."}, "notes": ["Our DFT code projects the states on free atoms' orbitals, made orthogonal by Löwdin's method, and our own script averages over energy, so counts and shares are approximate.", "A shell's centre is the mean energy of the middle 80% of its filled states, over all its element's atoms, and its marks are the means around their 10% and 90% points. Its count includes its share of the bonds, so a formally empty shell has one too.", "In our tests against measurement (in arXiv:1505.05245 and arXiv:2007.11150), r²SCAN put the d states of Zn and Cd 1.6 to 3.2 eV too high.", "Energies are from the Fermi level, and states are counted down to −17 eV. A shell may have gaps between its marks, so its centre is a mean and needn't be a level. Weight in a distant band can pull a mark far out, and the centre too.", "Densities of states are of both spins, and are converged to about 5%, except beside narrow peaks and in dips. Those at the Fermi level are averaged over about 0.1 eV, so beside a steep edge they take in its tail.", "The rest of the states lies in shells that aren't named, such as most elements' outer s, or in no orbital, as between the atoms. Most metals' empty p shells aren't projected on, so their neighbours' counts and shares take in part of that weight.", "The empty d shell of Sr is projected on for the shares, and not for the counts.", "The d shell of Sr is wide enough to take in part of the neighbours' states, so its weight at the Fermi level can be too high.", "These states are calculated without spin–orbit coupling, which would split In 5p."], "caution": "The crystal's structure or ground state is in some doubt; see the notes after the results.", "structure": {"cell": {"a": 18.329, "b": 4.544, "c": 8.476, "beta": 124}, "sites": [["Sr", "4i", 0.1472, 0, 0.2037], ["Zn", "4i", 0.1888, 0, 0.7091], ["Zn", "4i", 0.4885, 0, 0.1281], ["In", "4i", 0.0218, 0, 0.6937], ["In", "4i", 0.3273, 0, 0.0915], ["In", "4i", 0.3697, 0, 0.505]], "relaxed_in": "r²SCAN", "starting_structure": "a calculated one from the Alexandria database"}, "values": {"filled_shells": {"Zn 3d": {"electrons_per_atom": 10.0, "centre_eV": -7.62, "lower_mark_eV": -7.9, "upper_mark_eV": -7.3}, "In 5s": {"electrons_per_atom": 1.4, "centre_eV": -5.39, "lower_mark_eV": -8.6, "upper_mark_eV": -1.7}, "In 5p": {"electrons_per_atom": 2.5, "centre_eV": -2.89, "lower_mark_eV": -7.2, "upper_mark_eV": -0.5}}, "states_at_the_fermi_level_per_eV_per_atom": 0.33, "mean_states_per_eV_per_atom_in_ranges_from_the_fermi_level": {"−1.5 to 0 eV": 0.41, "−0.3 to 0 eV": 0.36, "0 to 0.3 eV": 0.3, "0 to 1.5 eV": 0.36}, "shares_at_the_fermi_level_percent": {"In 5p": 55, "Sr 4d": 21, "In 5s": 9, "Zn 3d": 1, "the rest": 14}, "states_at_the_fermi_level_per_eV_per_atom_of_its_element": {"Sr 4d": 0.42, "Zn 3d": 0.009, "In 5s": 0.06, "In 5p": 0.37}}, "ground_state": {"method": "r²SCAN", "program": "our DFT code", "energy_above_hull_meV_per_atom": 80, "magnetic_order": "none"}, "notes_on_the_results": {"notes": ["Within 1.5 eV of the Fermi level the density of states, per eV and atom and averaged over about 0.1 eV, is highest (0.46) at +1.15 eV. Within 1.5 eV of the Fermi level it is lowest (0.28) at +0.55 eV.", "The remaining notes are on the crystal's structure and ground state.", "The crystal's relaxation moved far from the starting structure."]}, "run_times": {"this_property": ["Our DFT code, r²SCAN single point with density of states, 2 runs (12 atoms, 320 k-points, 2,025-point k-mesh for the density of states): 85 to 89 s each on 16 vCPUs (AMD EPYC).", "Of these, the runs added for the analysis of the shells (methods run: r²SCAN) used 23 vCPU-minutes.", "Of these, the runs added for the analysis of the Fermi level (methods run: r²SCAN) used 24 vCPU-minutes.", "A calculation may also rest on runs that weren't added for it."]}}